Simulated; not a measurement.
{"formula": "CeO2", "space_group": "Fm-3m", "property": "vacancy", "of": {"defect": "O vacancy", "charge": 0}, "method": {"name": "r²SCAN supercell, relaxed in a fixed cell", "program": "dft", "known_error": "In 25 pure metals the vacancy's energy was 0.3 eV from the measured one on average and up to 1.1 eV off, and O's in twelve oxides 0.8 eV and up to 1.9; no alloy or metallic compound was checked, and of magnetic compounds only two oxides, whose O vacancies were 0.3 and 0.9 eV too high."}, "notes": ["It is in a supercell of 60 atoms that repeats every 10.2 Å.", "In the compound the chemical potential of O is at most its element's, and wherever it is lower, the vacancy costs less by as much.", "This functional tends to spread electrons that may really be localised, with a distortion and a deep level, and no starting structure was made to localise one.", "Only the neutral defect was calculated, though in a crystal with a gap a charged one may cost less.", "The remaining notes are on the crystal's structure and ground state.", "The gap in r²SCAN is typically 20 to 30% too narrow, by our tests."], "caution": "Some of these results are doubtful; see the notes after them.", "values": {"formation_energy_with_its_atom_put_in_its_element_eV": 3.21, "the_same_with_no_atom_moved_eV": 4.93, "element_as": "O₂ molecules", "change_of_net_moment_muB": 0.0}, "structure": {"cell": {"a": 5.438}, "sites": [["Ce", "4a", 0, 0, 0], ["O", "8c", 0.25, 0.25, 0.25]], "relaxed_in": "r²SCAN", "starting_structure": "a measured one from the Crystallography Open Database"}, "ground_state": {"method": "r²SCAN", "program": "dft", "energy_above_hull_meV_per_atom": 0, "magnetic_order": "none"}, "notes_on_the_results": {"notes": ["Relaxing moves the nearest atoms: 4 Ce by 0.16 Å outwards on average; 6 O by 0.22 Å inwards on average.", "The crystal's gap in r²SCAN is 2.20 eV, and the vacancy leaves 2.0 electrons in the conduction band or near it. Electrons or holes crowd the band of so small a cell, and an estimate of that, 0.31 eV, has been taken off the energy. Even so, the vacancy's energy can lie 0.5 eV from a lone one's.", "A learned potential (PET-OMat) gave DFT its first guess, and found no other low minimum by pushing the atoms around this vacancy."]}, "run_times": {"this_property": ["The learned potential PET-OMat, relaxations of a supercell with a vacancy (59 atoms, 1 defect position): 42 s on 16 vCPUs (AMD EPYC).", "r²SCAN relaxation in a fixed cell, 3 runs (2×2×2 k-mesh): from 80 s (60 atoms, 4 steps) to 6.0 min (59 atoms, spin-polarised, 3 steps) on 16 vCPUs, summing to 8.9 min.", "r²SCAN single point, 3 runs (59 atoms): from 2.1 min (2×2×2 k-mesh, spin-polarised) to 3.3 min (3×3×3 k-mesh) on 16 vCPUs (Intel Xeon), summing to 8.3 min.", "r²SCAN single point, 3 runs: from 3 s (3 atoms, 160 k-points) to 1.9 min (59 atoms, 2×2×2 k-mesh) on 4 vCPUs (Intel Xeon), summing to 2.0 min.", "Together these used 4.9 vCPU-hours.", "Its runs, timed or not, include those on the perfect crystal, but not any shared ones behind its element's energy."]}}